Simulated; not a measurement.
{"formula": "Y3Mg2Ir2PdZn", "space_group": "Amm2", "property": "optical response and colour of a metal", "method": {"name": "r²SCAN", "program": "dft", "known_error": "In our tests on 21 metals, its reflectance near 633 nm missed the measured one by 4 percentage points in the median, but by 19 to 28 in copper, TiN and AuAl₂, and in an earlier test by 38 in VN."}, "notes": ["The spectrum is that of independent particles, without local fields or spin–orbit coupling. The free electrons' damping isn't calculated, but taken as 0.1 eV. The transitions between bands are smeared by 0.1 eV, and their lifetimes, which would smooth peaks and dips, are left out.", "A reflectance is a flat surface's at normal incidence, and the colour is that of its mirror reflection in daylight. They and ε are means over polarisations. The film is free-standing and has that mean ε, and the sunlight is AM1.5G. The sphere is far smaller than the wavelength, and a value for a range is a mean over photon energy. The dip is the lowest clear local minimum from 390 to 750 nm, and its place is only rough.", "The lowest plasmon is taken as the first energy at which ε₁ rises through zero with an ε₂ under 2, or under 5 if that zero is sharp. The strongest peak of energy loss can lie far higher. Over 8 eV ε₁ often grazes zero, so the plasmon can be many eV wide, and another zero could have counted. Its energy hasn't been tested against measurement."], "values": {"unscreened_plasma_energy_of_free_electrons_eV": 3.39, "least_unscreened_plasma_energy_over_polarisations_eV": 3.03, "polarisation_of_plasmon_and_onset": "along a", "lowest_plasmon_eV": 13.02, "interband_onset_eV": null, "reflectance_percent": {"450 nm": 55, "550 nm": 54, "633 nm": 60, "650 nm": 62}, "permittivity_at_633_nm": {"ε1": -6.2, "ε2": 18}, "dip_in_reflectance": {"wavelength_nm": 500, "reflectance_percent": 53}, "interband_ε2": {"0.5 eV": 70, "0.75 eV": 44, "1 eV": 41, "1.25 eV": 35, "1.5 eV": 29, "2 eV": 17, "3 eV": 13, "5 eV": 5.3}, "plasmonic_quality_−ε1/ε2_at_633_nm": 0.35, "colour_CIELAB": {"L*": 79, "a*": 4, "b*": 0, "C*": 4}, "sunlight_absorbed_by_an_opaque_piece_percent": 38, "daylight_through_a_10_nm_film_percent": 26, "width_of_hyperbolic_range_eV": 0.0, "absorption_of_a_small_sphere_in_water_um2_per_um3": {"400 to 700 nm": 16, "700 to 1350 nm": 4.6}, "mean_interband_ε2_from_800_to_2500_nm": 41}, "structure": {"cell": {"a": 3.953, "b": 12.596, "c": 7.287}, "sites": [["Y", "2a", 0, 0, 0], ["Y", "4d", 0, 0.2029, 0.3594], ["Mg", "4e", 0.5, 0.1221, 0.6949], ["Ir", "4e", 0.5, 0.1672, 0.0699], ["Pd", "2a", 0, 0, 0.5613], ["Zn", "2b", 0.5, 0, 0.3181]], "relaxed_in": "r²SCAN", "starting_structure": "a calculated one from the Open Quantum Materials Database"}, "ground_state": {"method": "r²SCAN", "program": "dft", "energy_above_hull_meV_per_atom": 3, "magnetic_order": "none"}, "notes_on_the_results": {"notes": ["The free electrons' plasma energy is 3.39 eV (3.9 along a, 3.1 along b and 3.0 along c). The plasmon is given for light polarised along a, where the crystal conducts best. That polarisation's ε₁ first rises through zero at 1.25 eV, but with an ε₂ of 20 that is too damped to count as a plasmon. The lowest zero that is sharp, or has little loss, is the plasmon at 13.02 eV.", "For light polarised along a, the ε₂ of the transitions between bands is already over 1 at 0.3 eV, the lowest energy that is looked at, so no onset is given. A clear window, in which it stays under 1 just above the plasmon, is looked for only where the plasmon lies under 5 eV.", "At 633 nm, depending on the polarisation, it reflects 57% along a, 60% along b and 64% along c, a contrast of 6 points by the unrounded values.", "The absorption of a small sphere of it in water has no strong, clear peak between 0.5 and 5 eV, but rises to 101 μm² per μm³ by 5 eV. The sphere's plasmon needs ε₁ near −3.5 and a small ε₂.", "From 1.25 eV to 1.77 eV, ε₁ is negative for one polarisation and positive for another, and that is the widest of several such stretches. But to count as hyperbolic it has to be larger in size than ε₂ in both, and no such range is 0.05 eV wide. Within that stretch it comes nearest at 1.44 eV, where ε is 5.0 + 23i along a, −12 + 35i along b and −13 + 35i along c."]}, "run_times": {"this_property": ["r²SCAN single point with independent-particle optics (9 atoms, 360 k-points, 83 empty bands): 58 min on 4 vCPUs (AMD EPYC)."]}}